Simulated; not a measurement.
{"formula": "Ag5Au4Zn", "space_group": "P-1", "property": "Mössbauer parameters", "of": {"nucleus": "197Au"}, "method": {"name": "r²SCAN", "program": "dft", "known_error": "Those of linear gold(I) were 11 to 38% too small, and those of square-planar gold(III) up to 1.9 mm/s off, most of all where the measured one is near zero."}, "notes": ["Spin–orbit coupling is left out, which can move the gradients at and beside Au. In our tests it moved some heavy elements' by next to nothing, and Bi's in Bi₂Se₃ by over half."], "caution": "Some of these results are doubtful; see the notes after them.", "values": {"sites": {"Au1": {"isomer_shift_mm_per_s": null, "quadrupole_splitting_mm_per_s": 0.52, "Vzz_1e21_V_per_m2": 4.75, "asymmetry": 0.5, "Vzz_axis": "at 34° to its shortest bond (to Zn)"}, "Au2": {"isomer_shift_mm_per_s": null, "quadrupole_splitting_mm_per_s": 0.62, "Vzz_1e21_V_per_m2": 5.62, "asymmetry": 0.54, "Vzz_axis": "at 89° to its shortest bond (to Au)"}}}, "structure": {"cell": {"a": 4.994, "b": 5.819, "c": 6.41, "alpha": 76.87, "beta": 75.16, "gamma": 73.68}, "sites": [["Ag", "1a", 0, 0, 0], ["Ag", "2i", 0.1994, 0.2996, 0.6066], ["Ag", "2i", 0.3951, 0.1005, 0.2015], ["Au", "2i", 0.1961, 0.7943, 0.6051], ["Au", "2i", 0.3998, 0.5988, 0.1951], ["Zn", "1c", 0, 0.5, 0]], "relaxed_in": "r²SCAN", "starting_structure": "a calculated one from the Alexandria database"}, "ground_state": {"method": "r²SCAN", "program": "dft", "energy_above_hull_meV_per_atom": 19, "magnetic_order": "none"}, "notes_on_the_results": {"notes": ["The parameters are for atoms at rest. Velocities are for the γ ray of 77.3 keV. The splitting has the sign of eQVzz, for the ground level's tabulated quadrupole moment Q of +547 mb (Stone, IAEA, INDC(NDS)-0833, 2021). A site's number counts its element's sites in the structure's order.", "At Au1 the isomer shift comes out as +1.00 mm/s.", "At Au1, a coarser mesh of k-points changes the quadrupole splitting by 0.04 mm/s.", "At Au2 the isomer shift comes out as +0.98 mm/s.", "At Au2, a coarser mesh of k-points changes the quadrupole splitting by 0.04 mm/s.", "By Löwdin's projections in the DFT code, Au1's d orbitals hold 9.80 electrons, and dxy + dx²−y² − (dxz + dyz)/2 − dz² is −0.01, with z along the axis of Vzz; Au2's d orbitals hold 9.79 electrons, and dxy + dx²−y² − (dxz + dyz)/2 − dz² is 0.00, with z along the axis of Vzz. These counts move charge from anions to cations, so they compare only between sites with like neighbours, and to about 0.03 electron. A positive imbalance makes Vzz more positive, but uneven p orbitals, which aren't counted, often outweigh it.", "The isomer shift is against a source in Pt, from the density at the nucleus by a straight line that is fitted to the measured shifts of 12 sites. It misses those by nearly a fifth of their range, so the shift isn't given as a value."]}, "run_times": {"this_property": ["r²SCAN single point with electric field gradients (10 atoms, 2,431 k-points): 90 s on 16 vCPUs (Intel Xeon).", "r²SCAN single point with electric field gradients on a coarser k-mesh as a check (10 atoms, 1,170 k-points): 90 s on 16 vCPUs (Intel Xeon).", "r²SCAN single point (10 atoms, 560 k-points): 36 s on 16 vCPUs (AMD EPYC).", "Together these used 58 vCPU-minutes."]}}